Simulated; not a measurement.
{"formula": "Sc5InGa2", "space_group": "I4/mcm", "property": "relaxed structure and formation energy", "method": {"name": "r²SCAN", "program": "dft", "known_error": "On alloys and other crystals with few anions or none in our tests, it missed measured formation enthalpies by 0.05 eV per atom and volumes by 1.5% on average. Its competing phases and elements may have used any of our builds. Put on one zero, their energies agreed within 0.13 meV per atom in nine of ten, but about one magnetic run in fifty ended in another state."}, "notes": ["A learned potential took the relaxation's first steps, and DFT finished it. No distortion of lower symmetry was looked for, except any that an order of spins or orbitals brings, so the crystal may be unstable against one.", "The hull is built from a list of measured and predicted phases of these elements, in the same method. Most of those were relaxed by a learned potential and then loosely by DFT, which in a few left the potential's cell as it was.", "In our tests the cohesive energies of 22 transition metals missed by 0.4 eV per atom on average, and a compound carries its elements' errors in proportion.", "The states at the Fermi level are averaged over about 0.1 eV.", "A label such as Sc1 counts that element's sites, in the structure's order.", "The formation energy is relative to hcp Sc (ferromagnetic in r²SCAN, unlike the real metal; the moments lower that metal by about 40 meV per Sc atom), tetragonal In and α-Ga.", "Our list of phases has no other structure of this formula, so none was compared."], "caution": "Some of these results are doubtful; see the notes after them.", "values": {"formation_energy_eV_per_atom": -0.569, "energy_above_hull_meV_per_atom": 12, "cohesive_energy_eV_per_atom": 4.1, "band_gap_eV": 0.0, "states_at_fermi_level_per_eV_per_atom": 0.56, "unenhanced_sommerfeld_coefficient_mJ_per_K2_per_mol_of_atoms": 1.33, "density_g_per_cm3": 4.54, "volume_Å3_per_atom": 21.89, "magnetic_order": "ferromagnetic", "kind_of_order_is_decided_in_this_method": false, "net_moment_μB_per_formula_unit": 1.29, "dimensions_of_bonding": 3, "is_polar": false, "nearest_neighbours_Å": {"Ga–Ga": 2.64, "Sc–Ga": 2.84, "Sc–In": 3.07}, "neighbours": {"Sc1": "4 Ga at 2.86 Å, 2 In at 3.30 Å and 8 Sc at 3.30 Å", "Sc2": "3 Ga (1 at 2.84 and 2 at 2.86 Å), 2 In at 3.07 Å and 4 Sc (2 at 3.30, 1 at 3.33 and 1 at 3.41 Å)", "In": "10 Sc (8 at 3.07 and 2 at 3.30 Å)", "Ga": "1 Ga at 2.64 Å and 8 Sc (2 at 2.84 and 6 at 2.86 Å)"}, "lowest_mixture_of_other_formulas": [{"formula": "Sc3Ga2", "space_group": "I4/mcm", "share_of_atoms": 0.625, "formation_energy_eV_per_atom": -0.643, "structure_is_from": "the Materials Project"}, {"formula": "Sc2In", "space_group": "P6_3/mmc", "share_of_atoms": 0.375, "formation_energy_eV_per_atom": -0.477, "structure_is_from": "the Materials Project"}], "energy_above_that_mixture_meV_per_atom": 12}, "structure": {"cell": {"a": 7.28, "c": 13.215}, "sites": [["Sc", "4c", 0, 0, 0], ["Sc", "16l", 0.1656, 0.6656, 0.1424], ["In", "4a", 0, 0, 0.25], ["Ga", "8h", 0.3716, 0.8716, 0]], "relaxed_in": "r²SCAN", "before_relaxation": {"source": "a calculated one from the Alexandria database", "space_group": "I4/mcm", "cell": {"a": 7.305, "c": 13.189}, "sites": [["Sc", "4c", 0, 0, 0], ["Sc", "16l", 0.1641, 0.6641, 0.1442], ["In", "4a", 0, 0, 0.25], ["Ga", "8h", 0.3701, 0.8701, 0]]}}, "notes_on_the_results": {"notes": ["The relaxed crystal is itself among the listed phases, one from Alexandria.", "The magnetic order is undecided, since the lowest states are too close to rank with confidence. DFT often gives a metal weak moments that the real one lacks, so this one's may not be real."]}, "run_times": {"relaxation_and_ground_state": ["The learned potential PET-MAD, first guess at the structure, which DFT may not use (16 atoms): 18 s on 4 vCPUs (AMD EPYC).", "r²SCAN single point, 5 runs (16 atoms): from 15 s (147 k-points, light settings) to 34 s (128 k-points, spin-polarised, light settings) on 4 vCPUs (AMD EPYC), summing to 2.1 min.", "r²SCAN single point, 16 runs (spin-polarised): from 13 s (16 atoms, 147 k-points, light settings) to 77 s (32 atoms, 64 k-points, light settings) on 16 vCPUs (AMD EPYC), summing to 10 min.", "r²SCAN relaxation, 2 runs (16 atoms, 5×5×5 k-mesh): 10 s (5 steps) and 30 s (spin-polarised, 6 steps) on 16 vCPUs (AMD EPYC).", "r²SCAN single point with band energies (16 atoms, 256 k-points, bands at 70 k-points, spin-polarised): 34 s on 16 vCPUs (AMD EPYC).", "Together these used 3.2 vCPU-hours."]}}